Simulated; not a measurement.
{"formula": "Y4SiSeS2", "space_group": "P2/m", "property": "band gap", "method": {"name": "HSE06, without phonons or spin–orbit coupling", "program": "dft", "known_error": "In our tests HSE06 closed several narrow gaps, of up to 0.3 eV, and an optical one of 0.75 eV. A zero can also be false where the real crystal has a lower symmetry."}, "notes": ["The calculation keeps the crystal's symmetry, so it could miss a gap that needs orbitals or charges to order, or atoms to pair."], "structure": {"cell": {"a": 6.926, "b": 4.012, "c": 7.002, "beta": 109.35}, "sites": [["Y", "2m", 0.256, 0, 0.7643], ["Y", "2n", 0.249, 0.5, 0.2413], ["Si", "1a", 0, 0, 0], ["Se", "1f", 0, 0.5, 0.5], ["S", "1e", 0.5, 0.5, 0], ["S", "1g", 0.5, 0, 0.5]], "relaxed_in": "r²SCAN", "starting_structure": "a calculated one from the Alexandria database"}, "values": {"band_gap_eV": 0.0}, "ground_state": {"method": "r²SCAN", "program": "dft", "energy_above_hull_meV_per_atom": 21, "band_gap_eV": 0.0, "magnetic_order": "none"}, "run_times": {"this_property": ["HSE06 single point with band energies (8 atoms, 80 k-points, bands at 9 k-points): 18 s on 16 vCPUs (AMD EPYC)."]}}